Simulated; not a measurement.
{"formula": "HoPdAs", "space_group": "Pnma", "property": "Bader charges", "method": {"name": "r²SCAN, with Bader's analysis of the density", "program": "our DFT code", "known_error": "In our tests on ten compounds of lanthanides with 4f in the core, our DFT code's charge on the lanthanide was 0.03 to 0.08 e higher than VASP's, and no other element's differed by more."}, "notes": ["A Bader charge is not an oxidation state: in a salt it's usually smaller, and in an alloy it also counts how the atoms share the space.", "Our own script averages the atoms' charges, and gives any maximum of the density on a bond between two like atoms of a non-metal or metalloid to those atoms.", "Electrons between the atoms, as in an electride, count as an atom's unless the density has a maximum there.", "The remaining notes are on the crystal's structure and ground state.", "Ho is calculated as trivalent, with its 4f electrons held in the core, so their moment and levels are left out. Its PAW file is pslibrary's, regenerated with an added f projector that was set by agreement with VASP."], "caution": "The crystal's structure or ground state is in some doubt; see the notes after the results.", "structure": {"cell": {"a": 7.023, "b": 4.091, "c": 7.889}, "sites": [["Ho", "4c", 0.0325, 0.25, 0.1928], ["Pd", "4c", 0.1417, 0.25, 0.5632], ["As", "4c", 0.2456, 0.25, 0.8799]], "relaxed_in": "r²SCAN", "starting_structure": "a calculated one from the Materials Project"}, "values": {"mean_charges_e": {"Ho": 1.64, "Pd": -0.55, "As": -1.1}, "mean_basin_volumes_Å3": {"Ho": 15.6, "Pd": 19.3, "As": 21.8}}, "ground_state": {"method": "r²SCAN", "program": "our DFT code", "energy_above_hull_meV_per_atom": 0, "magnetic_order_without_4f_moments": "none"}, "notes_on_the_results": {"notes": ["The remaining notes are on the crystal's structure and ground state.", "Learned potentials relaxed some other structures of this formula and put them higher, and DFT didn't calculate them, so one may still be lower.", "The ground state's bands, in r²SCAN, touch or overlap only slightly, and that functional can close a real gap."]}, "run_times": {"this_property": ["Our DFT code, r²SCAN single point with Bader charges (12 atoms, 400 k-points): 20 s on 16 vCPUs (AMD EPYC)."]}}